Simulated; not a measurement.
{"series": "on α-cristobalite SiO₂(101) with 4.9 single silanols per nm²: LaL₃ binds at O–H and loses L as HL", "what_changes": "the ligand L", "about": "These values are gathered from the members' own records, and the series may have further members that aren't given here. A pair of members is compared in the methods that have both. The methods disagree on it if two put it in opposite orders, each by more than any stated margin, and it's otherwise too close to tell if one is within that margin. Signs are counted likewise. A percentage is null where the mean size is within the margin. Agreement between methods doesn't show that they're right.", "quantities": [{"quantity": "the barrier from the lowest earlier minimum on the surface to the saddle, in eV", "methods_and_checks": [{"for": ["Cp"], "about": "Plane-wave PAW DFT on slabs in VASP 6.6.1, with no zero-point terms. A learned potential proposed the structures, r²SCAN+rVV10 converged them, and any other method is a single point on those. This sort of step missed our check against measurements. Against 4 measured apparent activation energies, of silanes with silica's OH and of water with Al–CH₃, with zero-point terms added, r²SCAN+rVV10 was off by 0.27 eV on average (31% of their mean size), and too low in 2. On the same structures the error was 0.26 eV (30%) in HSE06-D3(BJ), 0.28 eV (33%) in rev-vdW-DF2, 0.48 eV (56%) in RPBE. Of 5 differences over 0.3 eV between those cases, r²SCAN+rVV10 had the right sign in 3, and was off by 0.45 eV (55%) on average. One reference was measured in supercritical CO₂, and one is our slope through two measured rates. No barrier of a metal precursor, or on a nitride, was checked. As a rough test of energies, one molecule's ligand exchanges in r²SCAN+rVV10 released this share of a whole cycle's measured heat, which includes the film's condensation: 72% for Al₂O₃. These checks, and any counts of repeated searches, are from calculations in our DFT code, another code. On our DFT code's structures for 81 cases, VASP's barriers and energies differed from that code's by a mean 0.016 eV in r²SCAN+rVV10 (1.4% of their mean size), by 0.009 eV or less in HSE06-D3(BJ) and RPBE (under 1%), and by 0.031 eV in rev-vdW-DF2 (3%). In the 38 quickest of 64 cases that were repeated whole, r²SCAN+rVV10's values differed by a median 0.013 eV (1%). But three of those searches ended with another path or site, and had values up to fourfold, or 1.5 eV, apart. RPBE has no dispersion term, so can put a state that dispersion binds, as it does a large adsorbed molecule, far too high. The methods' agreement is therefore also counted without it. A value “on a cluster” is a hybrid's on the slab, corrected to the named method on a cluster that is cut from it, and so isn't independent of that hybrid's."}, {"for": ["iPrCp"], "about": "Plane-wave PAW DFT on slabs in VASP 6.6.1, with no zero-point terms. A learned potential proposed the structures, r²SCAN+rVV10 converged them, and any other method is a single point on those. This sort of step missed our check against measurements. Against 4 measured apparent activation energies, of silanes with silica's OH and of water with Al–CH₃, with zero-point terms added, r²SCAN+rVV10 was off by 0.27 eV on average (31% of their mean size), and too low in 2. On the same structures the error was 0.26 eV (30%) in HSE06-D3(BJ), 0.28 eV (33%) in rev-vdW-DF2, 0.48 eV (56%) in RPBE. Of 5 differences over 0.3 eV between those cases, r²SCAN+rVV10 had the right sign in 3, and was off by 0.45 eV (55%) on average. One reference was measured in supercritical CO₂, and one is our slope through two measured rates. No barrier of a metal precursor, or on a nitride, was checked. As a rough test of energies, one molecule's ligand exchanges in r²SCAN+rVV10 released this share of a whole cycle's measured heat, which includes the film's condensation: 72% for Al₂O₃. These checks, and any counts of repeated searches, are from calculations in our DFT code, another code. On our DFT code's structures for 81 cases, VASP's barriers and energies differed from that code's by a mean 0.016 eV in r²SCAN+rVV10 (1.4% of their mean size), by 0.009 eV or less in HSE06-D3(BJ) and RPBE (under 1%), and by 0.031 eV in rev-vdW-DF2 (3%). In the 38 quickest of 64 cases that were repeated whole, r²SCAN+rVV10's values differed by a median 0.013 eV (1%). But three of those searches ended with another path or site, and had values up to fourfold, or 1.5 eV, apart. RPBE has no dispersion term, so can put a state that dispersion binds, as it does a large adsorbed molecule, far too high. The methods' agreement is therefore also counted without it."}], "members": [{"member": "Cp", "note": "Its own record lists a doubt. Its largest rise ends at a product far above its lowest.", "r²SCAN+rVV10": 0.72, "HSE06-D3(BJ)": 0.78, "rev-vdW-DF2": 0.63, "RPBE": 0.73, "ωB97M-V on a cluster": 0.93}, {"member": "iPrCp", "note": "Its own record lists a doubt. Its largest rise ends at a product far above its lowest.", "r²SCAN+rVV10": 0.67, "HSE06-D3(BJ)": 0.73, "rev-vdW-DF2": 0.59, "RPBE": 0.76}], "agreement": {"margin": 0.03, "all methods but RPBE and ωB97M-V on a cluster": {"on_each_member's_sign": {"agree": 2, "disagree": 0}, "on_each_pair's_order": {"agree": 1, "disagree": 0}}, "all methods": {"on_each_member's_sign": {"agree": 2, "disagree": 0}, "on_each_pair's_order": {"agree": 0, "disagree": 0, "too_close_to_tell": 1}}, "HSE06-D3(BJ) against r²SCAN+rVV10": {"on_each_member's_sign": {"agree": 2, "disagree": 0}, "on_each_pair's_order": {"agree": 1, "disagree": 0}, "mean_difference": 0.06, "mean_absolute_difference_as_percent_of_the_mean_size": 8.6, "mean_absolute_difference_in_changes_between_members_as_percent_of_their_mean_size": 0.0}, "rev-vdW-DF2 against r²SCAN+rVV10": {"on_each_member's_sign": {"agree": 2, "disagree": 0}, "on_each_pair's_order": {"agree": 1, "disagree": 0}, "mean_difference": -0.085, "mean_absolute_difference_as_percent_of_the_mean_size": 12.2, "mean_absolute_difference_in_changes_between_members_as_percent_of_their_mean_size": 20.0}, "RPBE against r²SCAN+rVV10": {"on_each_member's_sign": {"agree": 2, "disagree": 0}, "on_each_pair's_order": {"agree": 0, "disagree": 0, "too_close_to_tell": 1}, "mean_difference": 0.05, "mean_absolute_difference_as_percent_of_the_mean_size": 7.2, "mean_absolute_difference_in_changes_between_members_as_percent_of_their_mean_size": 160.0}}}, {"quantity": "the largest rise on the whole way from the reactants to the products, any desorption included, in eV", "methods_and_checks": [{"for": ["Cp"], "about": "Plane-wave PAW DFT on slabs in VASP 6.6.1, with no zero-point terms. A learned potential proposed the structures, r²SCAN+rVV10 converged them, and any other method is a single point on those. This sort of step missed our check against measurements. Against 4 measured apparent activation energies, of silanes with silica's OH and of water with Al–CH₃, with zero-point terms added, r²SCAN+rVV10 was off by 0.27 eV on average (31% of their mean size), and too low in 2. On the same structures the error was 0.26 eV (30%) in HSE06-D3(BJ), 0.28 eV (33%) in rev-vdW-DF2, 0.48 eV (56%) in RPBE. Of 5 differences over 0.3 eV between those cases, r²SCAN+rVV10 had the right sign in 3, and was off by 0.45 eV (55%) on average. One reference was measured in supercritical CO₂, and one is our slope through two measured rates. No barrier of a metal precursor, or on a nitride, was checked. As a rough test of energies, one molecule's ligand exchanges in r²SCAN+rVV10 released this share of a whole cycle's measured heat, which includes the film's condensation: 72% for Al₂O₃. These checks, and any counts of repeated searches, are from calculations in our DFT code, another code. On our DFT code's structures for 81 cases, VASP's barriers and energies differed from that code's by a mean 0.016 eV in r²SCAN+rVV10 (1.4% of their mean size), by 0.009 eV or less in HSE06-D3(BJ) and RPBE (under 1%), and by 0.031 eV in rev-vdW-DF2 (3%). In the 38 quickest of 64 cases that were repeated whole, r²SCAN+rVV10's values differed by a median 0.013 eV (1%). But three of those searches ended with another path or site, and had values up to fourfold, or 1.5 eV, apart. RPBE has no dispersion term, so can put a state that dispersion binds, as it does a large adsorbed molecule, far too high. The methods' agreement is therefore also counted without it. A value “on a cluster” is a hybrid's on the slab, corrected to the named method on a cluster that is cut from it, and so isn't independent of that hybrid's."}, {"for": ["iPrCp"], "about": "Plane-wave PAW DFT on slabs in VASP 6.6.1, with no zero-point terms. A learned potential proposed the structures, r²SCAN+rVV10 converged them, and any other method is a single point on those. This sort of step missed our check against measurements. Against 4 measured apparent activation energies, of silanes with silica's OH and of water with Al–CH₃, with zero-point terms added, r²SCAN+rVV10 was off by 0.27 eV on average (31% of their mean size), and too low in 2. On the same structures the error was 0.26 eV (30%) in HSE06-D3(BJ), 0.28 eV (33%) in rev-vdW-DF2, 0.48 eV (56%) in RPBE. Of 5 differences over 0.3 eV between those cases, r²SCAN+rVV10 had the right sign in 3, and was off by 0.45 eV (55%) on average. One reference was measured in supercritical CO₂, and one is our slope through two measured rates. No barrier of a metal precursor, or on a nitride, was checked. As a rough test of energies, one molecule's ligand exchanges in r²SCAN+rVV10 released this share of a whole cycle's measured heat, which includes the film's condensation: 72% for Al₂O₃. These checks, and any counts of repeated searches, are from calculations in our DFT code, another code. On our DFT code's structures for 81 cases, VASP's barriers and energies differed from that code's by a mean 0.016 eV in r²SCAN+rVV10 (1.4% of their mean size), by 0.009 eV or less in HSE06-D3(BJ) and RPBE (under 1%), and by 0.031 eV in rev-vdW-DF2 (3%). In the 38 quickest of 64 cases that were repeated whole, r²SCAN+rVV10's values differed by a median 0.013 eV (1%). But three of those searches ended with another path or site, and had values up to fourfold, or 1.5 eV, apart. RPBE has no dispersion term, so can put a state that dispersion binds, as it does a large adsorbed molecule, far too high. The methods' agreement is therefore also counted without it."}], "members": [{"member": "Cp", "note": "Its own record lists a doubt. Its largest rise ends at a product far above its lowest.", "r²SCAN+rVV10": 1.32, "HSE06-D3(BJ)": 1.24, "rev-vdW-DF2": 1.18, "RPBE": 0.73, "ωB97M-V on a cluster": 1.34}, {"member": "iPrCp", "note": "Its own record lists a doubt. Its largest rise ends at a product far above its lowest.", "r²SCAN+rVV10": 1.39, "HSE06-D3(BJ)": 1.28, "rev-vdW-DF2": 1.23, "RPBE": 1.21}], "agreement": {"margin": 0.03, "all methods but RPBE and ωB97M-V on a cluster": {"on_each_member's_sign": {"agree": 2, "disagree": 0}, "on_each_pair's_order": {"agree": 1, "disagree": 0}}, "all methods": {"on_each_member's_sign": {"agree": 2, "disagree": 0}, "on_each_pair's_order": {"agree": 1, "disagree": 0}}, "HSE06-D3(BJ) against r²SCAN+rVV10": {"on_each_member's_sign": {"agree": 2, "disagree": 0}, "on_each_pair's_order": {"agree": 1, "disagree": 0}, "mean_difference": -0.095, "mean_absolute_difference_as_percent_of_the_mean_size": 7.0, "mean_absolute_difference_in_changes_between_members_as_percent_of_their_mean_size": 42.9}, "rev-vdW-DF2 against r²SCAN+rVV10": {"on_each_member's_sign": {"agree": 2, "disagree": 0}, "on_each_pair's_order": {"agree": 1, "disagree": 0}, "mean_difference": -0.15, "mean_absolute_difference_as_percent_of_the_mean_size": 11.1, "mean_absolute_difference_in_changes_between_members_as_percent_of_their_mean_size": 28.6}, "RPBE against r²SCAN+rVV10": {"on_each_member's_sign": {"agree": 2, "disagree": 0}, "on_each_pair's_order": {"agree": 1, "disagree": 0}, "mean_difference": -0.385, "mean_absolute_difference_as_percent_of_the_mean_size": 28.4, "mean_absolute_difference_in_changes_between_members_as_percent_of_their_mean_size": 585.7}}}, {"quantity": "the saddle's energy from the gas, in eV", "methods_and_checks": [{"for": ["Cp"], "about": "Plane-wave PAW DFT on slabs in VASP 6.6.1, with no zero-point terms. A learned potential proposed the structures, r²SCAN+rVV10 converged them, and any other method is a single point on those. This sort of step missed our check against measurements. Against 4 measured apparent activation energies, of silanes with silica's OH and of water with Al–CH₃, with zero-point terms added, r²SCAN+rVV10 was off by 0.27 eV on average (31% of their mean size), and too low in 2. On the same structures the error was 0.26 eV (30%) in HSE06-D3(BJ), 0.28 eV (33%) in rev-vdW-DF2, 0.48 eV (56%) in RPBE. Of 5 differences over 0.3 eV between those cases, r²SCAN+rVV10 had the right sign in 3, and was off by 0.45 eV (55%) on average. One reference was measured in supercritical CO₂, and one is our slope through two measured rates. No barrier of a metal precursor, or on a nitride, was checked. As a rough test of energies, one molecule's ligand exchanges in r²SCAN+rVV10 released this share of a whole cycle's measured heat, which includes the film's condensation: 72% for Al₂O₃. These checks, and any counts of repeated searches, are from calculations in our DFT code, another code. On our DFT code's structures for 81 cases, VASP's barriers and energies differed from that code's by a mean 0.016 eV in r²SCAN+rVV10 (1.4% of their mean size), by 0.009 eV or less in HSE06-D3(BJ) and RPBE (under 1%), and by 0.031 eV in rev-vdW-DF2 (3%). In the 38 quickest of 64 cases that were repeated whole, r²SCAN+rVV10's values differed by a median 0.013 eV (1%). But three of those searches ended with another path or site, and had values up to fourfold, or 1.5 eV, apart. RPBE has no dispersion term, so can put a state that dispersion binds, as it does a large adsorbed molecule, far too high. The methods' agreement is therefore also counted without it. A value “on a cluster” is a hybrid's on the slab, corrected to the named method on a cluster that is cut from it, and so isn't independent of that hybrid's."}, {"for": ["iPrCp"], "about": "Plane-wave PAW DFT on slabs in VASP 6.6.1, with no zero-point terms. A learned potential proposed the structures, r²SCAN+rVV10 converged them, and any other method is a single point on those. This sort of step missed our check against measurements. Against 4 measured apparent activation energies, of silanes with silica's OH and of water with Al–CH₃, with zero-point terms added, r²SCAN+rVV10 was off by 0.27 eV on average (31% of their mean size), and too low in 2. On the same structures the error was 0.26 eV (30%) in HSE06-D3(BJ), 0.28 eV (33%) in rev-vdW-DF2, 0.48 eV (56%) in RPBE. Of 5 differences over 0.3 eV between those cases, r²SCAN+rVV10 had the right sign in 3, and was off by 0.45 eV (55%) on average. One reference was measured in supercritical CO₂, and one is our slope through two measured rates. No barrier of a metal precursor, or on a nitride, was checked. As a rough test of energies, one molecule's ligand exchanges in r²SCAN+rVV10 released this share of a whole cycle's measured heat, which includes the film's condensation: 72% for Al₂O₃. These checks, and any counts of repeated searches, are from calculations in our DFT code, another code. On our DFT code's structures for 81 cases, VASP's barriers and energies differed from that code's by a mean 0.016 eV in r²SCAN+rVV10 (1.4% of their mean size), by 0.009 eV or less in HSE06-D3(BJ) and RPBE (under 1%), and by 0.031 eV in rev-vdW-DF2 (3%). In the 38 quickest of 64 cases that were repeated whole, r²SCAN+rVV10's values differed by a median 0.013 eV (1%). But three of those searches ended with another path or site, and had values up to fourfold, or 1.5 eV, apart. RPBE has no dispersion term, so can put a state that dispersion binds, as it does a large adsorbed molecule, far too high. The methods' agreement is therefore also counted without it."}], "members": [{"member": "Cp", "note": "Its own record lists a doubt. Its largest rise ends at a product far above its lowest.", "r²SCAN+rVV10": -0.9, "HSE06-D3(BJ)": -0.88, "rev-vdW-DF2": -0.82, "RPBE": 0.7, "ωB97M-V on a cluster": -0.8}, {"member": "iPrCp", "note": "Its own record lists a doubt. Its largest rise ends at a product far above its lowest.", "r²SCAN+rVV10": -1.09, "HSE06-D3(BJ)": -1.11, "rev-vdW-DF2": -0.99, "RPBE": 1.21}], "agreement": {"margin": 0.03, "all methods but RPBE and ωB97M-V on a cluster": {"on_each_member's_sign": {"agree": 2, "disagree": 0}, "on_each_pair's_order": {"agree": 1, "disagree": 0}}, "all methods": {"on_each_member's_sign": {"agree": 0, "disagree": 2}, "on_each_pair's_order": {"agree": 0, "disagree": 1}}, "HSE06-D3(BJ) against r²SCAN+rVV10": {"on_each_member's_sign": {"agree": 2, "disagree": 0}, "on_each_pair's_order": {"agree": 1, "disagree": 0}, "mean_difference": 0.0, "mean_absolute_difference_as_percent_of_the_mean_size": 2.0, "mean_absolute_difference_in_changes_between_members_as_percent_of_their_mean_size": 21.1}, "rev-vdW-DF2 against r²SCAN+rVV10": {"on_each_member's_sign": {"agree": 2, "disagree": 0}, "on_each_pair's_order": {"agree": 1, "disagree": 0}, "mean_difference": 0.09, "mean_absolute_difference_as_percent_of_the_mean_size": 9.0, "mean_absolute_difference_in_changes_between_members_as_percent_of_their_mean_size": 10.5}, "RPBE against r²SCAN+rVV10": {"on_each_member's_sign": {"agree": 0, "disagree": 2}, "on_each_pair's_order": {"agree": 0, "disagree": 1}, "mean_difference": 1.95, "mean_absolute_difference_as_percent_of_the_mean_size": 196.0, "mean_absolute_difference_in_changes_between_members_as_percent_of_their_mean_size": 368.4}}}, {"quantity": "the adsorption energy, in eV", "methods_and_checks": [{"for": ["Cp"], "about": "Plane-wave PAW DFT on slabs in VASP 6.6.1, with no zero-point terms. A learned potential proposed the structures, r²SCAN+rVV10 converged them, and any other method is a single point on those. This sort of step missed our check against measurements. Against 4 measured apparent activation energies, of silanes with silica's OH and of water with Al–CH₃, with zero-point terms added, r²SCAN+rVV10 was off by 0.27 eV on average (31% of their mean size), and too low in 2. On the same structures the error was 0.26 eV (30%) in HSE06-D3(BJ), 0.28 eV (33%) in rev-vdW-DF2, 0.48 eV (56%) in RPBE. Of 5 differences over 0.3 eV between those cases, r²SCAN+rVV10 had the right sign in 3, and was off by 0.45 eV (55%) on average. One reference was measured in supercritical CO₂, and one is our slope through two measured rates. No barrier of a metal precursor, or on a nitride, was checked. As a rough test of energies, one molecule's ligand exchanges in r²SCAN+rVV10 released this share of a whole cycle's measured heat, which includes the film's condensation: 72% for Al₂O₃. These checks, and any counts of repeated searches, are from calculations in our DFT code, another code. On our DFT code's structures for 81 cases, VASP's barriers and energies differed from that code's by a mean 0.016 eV in r²SCAN+rVV10 (1.4% of their mean size), by 0.009 eV or less in HSE06-D3(BJ) and RPBE (under 1%), and by 0.031 eV in rev-vdW-DF2 (3%). In the 38 quickest of 64 cases that were repeated whole, r²SCAN+rVV10's values differed by a median 0.013 eV (1%). But three of those searches ended with another path or site, and had values up to fourfold, or 1.5 eV, apart. RPBE has no dispersion term, so can put a state that dispersion binds, as it does a large adsorbed molecule, far too high. The methods' agreement is therefore also counted without it. A value “on a cluster” is a hybrid's on the slab, corrected to the named method on a cluster that is cut from it, and so isn't independent of that hybrid's."}, {"for": ["iPrCp"], "about": "Plane-wave PAW DFT on slabs in VASP 6.6.1, with no zero-point terms. A learned potential proposed the structures, r²SCAN+rVV10 converged them, and any other method is a single point on those. This sort of step missed our check against measurements. Against 4 measured apparent activation energies, of silanes with silica's OH and of water with Al–CH₃, with zero-point terms added, r²SCAN+rVV10 was off by 0.27 eV on average (31% of their mean size), and too low in 2. On the same structures the error was 0.26 eV (30%) in HSE06-D3(BJ), 0.28 eV (33%) in rev-vdW-DF2, 0.48 eV (56%) in RPBE. Of 5 differences over 0.3 eV between those cases, r²SCAN+rVV10 had the right sign in 3, and was off by 0.45 eV (55%) on average. One reference was measured in supercritical CO₂, and one is our slope through two measured rates. No barrier of a metal precursor, or on a nitride, was checked. As a rough test of energies, one molecule's ligand exchanges in r²SCAN+rVV10 released this share of a whole cycle's measured heat, which includes the film's condensation: 72% for Al₂O₃. These checks, and any counts of repeated searches, are from calculations in our DFT code, another code. On our DFT code's structures for 81 cases, VASP's barriers and energies differed from that code's by a mean 0.016 eV in r²SCAN+rVV10 (1.4% of their mean size), by 0.009 eV or less in HSE06-D3(BJ) and RPBE (under 1%), and by 0.031 eV in rev-vdW-DF2 (3%). In the 38 quickest of 64 cases that were repeated whole, r²SCAN+rVV10's values differed by a median 0.013 eV (1%). But three of those searches ended with another path or site, and had values up to fourfold, or 1.5 eV, apart. RPBE has no dispersion term, so can put a state that dispersion binds, as it does a large adsorbed molecule, far too high. The methods' agreement is therefore also counted without it."}], "members": [{"member": "Cp", "note": "Its own record lists a doubt. Its largest rise ends at a product far above its lowest.", "r²SCAN+rVV10": -1.61, "HSE06-D3(BJ)": -1.67, "rev-vdW-DF2": -1.46, "RPBE": -0.03, "ωB97M-V on a cluster": -1.73}, {"member": "iPrCp", "note": "Its own record lists a doubt. Its largest rise ends at a product far above its lowest.", "r²SCAN+rVV10": -1.76, "HSE06-D3(BJ)": -1.84, "rev-vdW-DF2": -1.58, "RPBE": 0.46}], "agreement": {"margin": 0.03, "all methods but RPBE and ωB97M-V on a cluster": {"on_each_member's_sign": {"agree": 2, "disagree": 0}, "on_each_pair's_order": {"agree": 1, "disagree": 0}}, "all methods": {"on_each_member's_sign": {"agree": 0, "disagree": 1, "too_close_to_tell": 1}, "on_each_pair's_order": {"agree": 0, "disagree": 1}}, "HSE06-D3(BJ) against r²SCAN+rVV10": {"on_each_member's_sign": {"agree": 2, "disagree": 0}, "on_each_pair's_order": {"agree": 1, "disagree": 0}, "mean_difference": -0.07, "mean_absolute_difference_as_percent_of_the_mean_size": 4.2, "mean_absolute_difference_in_changes_between_members_as_percent_of_their_mean_size": 13.3}, "rev-vdW-DF2 against r²SCAN+rVV10": {"on_each_member's_sign": {"agree": 2, "disagree": 0}, "on_each_pair's_order": {"agree": 1, "disagree": 0}, "mean_difference": 0.165, "mean_absolute_difference_as_percent_of_the_mean_size": 9.8, "mean_absolute_difference_in_changes_between_members_as_percent_of_their_mean_size": 20.0}, "RPBE against r²SCAN+rVV10": {"on_each_member's_sign": {"agree": 0, "disagree": 1, "too_close_to_tell": 1}, "on_each_pair's_order": {"agree": 0, "disagree": 1}, "mean_difference": 1.9, "mean_absolute_difference_as_percent_of_the_mean_size": 112.8, "mean_absolute_difference_in_changes_between_members_as_percent_of_their_mean_size": 426.7}}}, {"quantity": "the reaction energy, in eV", "methods_and_checks": [{"for": ["Cp"], "about": "Plane-wave PAW DFT on slabs in VASP 6.6.1, with no zero-point terms. A learned potential proposed the structures, r²SCAN+rVV10 converged them, and any other method is a single point on those. This sort of step missed our check against measurements. Against 4 measured apparent activation energies, of silanes with silica's OH and of water with Al–CH₃, with zero-point terms added, r²SCAN+rVV10 was off by 0.27 eV on average (31% of their mean size), and too low in 2. On the same structures the error was 0.26 eV (30%) in HSE06-D3(BJ), 0.28 eV (33%) in rev-vdW-DF2, 0.48 eV (56%) in RPBE. Of 5 differences over 0.3 eV between those cases, r²SCAN+rVV10 had the right sign in 3, and was off by 0.45 eV (55%) on average. One reference was measured in supercritical CO₂, and one is our slope through two measured rates. No barrier of a metal precursor, or on a nitride, was checked. As a rough test of energies, one molecule's ligand exchanges in r²SCAN+rVV10 released this share of a whole cycle's measured heat, which includes the film's condensation: 72% for Al₂O₃. These checks, and any counts of repeated searches, are from calculations in our DFT code, another code. On our DFT code's structures for 81 cases, VASP's barriers and energies differed from that code's by a mean 0.016 eV in r²SCAN+rVV10 (1.4% of their mean size), by 0.009 eV or less in HSE06-D3(BJ) and RPBE (under 1%), and by 0.031 eV in rev-vdW-DF2 (3%). In the 38 quickest of 64 cases that were repeated whole, r²SCAN+rVV10's values differed by a median 0.013 eV (1%). But three of those searches ended with another path or site, and had values up to fourfold, or 1.5 eV, apart. RPBE has no dispersion term, so can put a state that dispersion binds, as it does a large adsorbed molecule, far too high. The methods' agreement is therefore also counted without it. A value “on a cluster” is a hybrid's on the slab, corrected to the named method on a cluster that is cut from it, and so isn't independent of that hybrid's."}, {"for": ["iPrCp"], "about": "Plane-wave PAW DFT on slabs in VASP 6.6.1, with no zero-point terms. A learned potential proposed the structures, r²SCAN+rVV10 converged them, and any other method is a single point on those. This sort of step missed our check against measurements. Against 4 measured apparent activation energies, of silanes with silica's OH and of water with Al–CH₃, with zero-point terms added, r²SCAN+rVV10 was off by 0.27 eV on average (31% of their mean size), and too low in 2. On the same structures the error was 0.26 eV (30%) in HSE06-D3(BJ), 0.28 eV (33%) in rev-vdW-DF2, 0.48 eV (56%) in RPBE. Of 5 differences over 0.3 eV between those cases, r²SCAN+rVV10 had the right sign in 3, and was off by 0.45 eV (55%) on average. One reference was measured in supercritical CO₂, and one is our slope through two measured rates. No barrier of a metal precursor, or on a nitride, was checked. As a rough test of energies, one molecule's ligand exchanges in r²SCAN+rVV10 released this share of a whole cycle's measured heat, which includes the film's condensation: 72% for Al₂O₃. These checks, and any counts of repeated searches, are from calculations in our DFT code, another code. On our DFT code's structures for 81 cases, VASP's barriers and energies differed from that code's by a mean 0.016 eV in r²SCAN+rVV10 (1.4% of their mean size), by 0.009 eV or less in HSE06-D3(BJ) and RPBE (under 1%), and by 0.031 eV in rev-vdW-DF2 (3%). In the 38 quickest of 64 cases that were repeated whole, r²SCAN+rVV10's values differed by a median 0.013 eV (1%). But three of those searches ended with another path or site, and had values up to fourfold, or 1.5 eV, apart. RPBE has no dispersion term, so can put a state that dispersion binds, as it does a large adsorbed molecule, far too high. The methods' agreement is therefore also counted without it."}], "members": [{"member": "Cp", "note": "Its own record lists a doubt. Its largest rise ends at a product far above its lowest.", "r²SCAN+rVV10": -1.01, "HSE06-D3(BJ)": -1.07, "rev-vdW-DF2": -0.93, "RPBE": -0.11}, {"member": "iPrCp", "note": "Its own record lists a doubt. Its largest rise ends at a product far above its lowest.", "r²SCAN+rVV10": -1.12, "HSE06-D3(BJ)": -1.2, "rev-vdW-DF2": -1.02, "RPBE": -0.25}], "agreement": {"margin": 0.03, "all methods but RPBE": {"on_each_member's_sign": {"agree": 2, "disagree": 0}, "on_each_pair's_order": {"agree": 1, "disagree": 0}}, "all methods": {"on_each_member's_sign": {"agree": 2, "disagree": 0}, "on_each_pair's_order": {"agree": 1, "disagree": 0}}, "HSE06-D3(BJ) against r²SCAN+rVV10": {"on_each_member's_sign": {"agree": 2, "disagree": 0}, "on_each_pair's_order": {"agree": 1, "disagree": 0}, "mean_difference": -0.07, "mean_absolute_difference_as_percent_of_the_mean_size": 6.6, "mean_absolute_difference_in_changes_between_members_as_percent_of_their_mean_size": 18.2}, "rev-vdW-DF2 against r²SCAN+rVV10": {"on_each_member's_sign": {"agree": 2, "disagree": 0}, "on_each_pair's_order": {"agree": 1, "disagree": 0}, "mean_difference": 0.09, "mean_absolute_difference_as_percent_of_the_mean_size": 8.5, "mean_absolute_difference_in_changes_between_members_as_percent_of_their_mean_size": 18.2}, "RPBE against r²SCAN+rVV10": {"on_each_member's_sign": {"agree": 2, "disagree": 0}, "on_each_pair's_order": {"agree": 1, "disagree": 0}, "mean_difference": 0.885, "mean_absolute_difference_as_percent_of_the_mean_size": 83.1, "mean_absolute_difference_in_changes_between_members_as_percent_of_their_mean_size": 27.3}}}]}